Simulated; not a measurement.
{"defect": "a vacancy of O", "place": "3.0 Å into the amorphous SiO₂ from interface 1, orthorhombic HfO₂(100) under amorphous SiO₂", "stack": "orthorhombic HfO₂(100) on amorphous SiO₂", "series": ["the O vacancy in a stack of orthorhombic HfO₂(100) on amorphous SiO₂, by its depth at interface 1, orthorhombic HfO₂(100) under amorphous SiO₂"], "model": "The clean cell has 261 atoms and is 11.3 × 11.3 Å in the plane. It repeats 13 Å of orthorhombic HfO₂ and 13 Å of amorphous SiO₂, with no vacuum. The periodic stack has 13 Å of orthorhombic HfO₂(100), at its own lattice, and 13 Å of amorphous SiO₂, with two abrupt interfaces and no hydrogen. The crystal's longest axis is normal to the interfaces, so it is polarised along them, and not across them. The glass was melted and quenched between the crystal's faces, with springs to keep the crystal whole, on the learned potential NEP89, and then annealed on the learned potential PET-MAD, while a restraint kept the layers from polarising along the normal. This one was chosen from 8 that r²SCAN relaxed, by their energies, gaps, built-in fields and odd coordinations. r²SCAN aged it by keeping whichever of 210 local disturbances lowered it, and relaxed its atoms and its period. It is one model of many possible local structures.", "method": "Plane-wave PAW DFT in our DFT code, with waves that fade out about a cutoff of 510 eV and end at 561, the one k-point (¼, ¼, ¼) and 0.01 eV of Gaussian smearing. The meta-GGA r²SCAN and the screened hybrid HSE06 each relaxed all the atoms, at a fixed lattice. The learned potential PET-MAD, which knows no charge, relaxed 48 starts near this site and proposed 14 forms. Rough neutral single points, and then the relaxed states' orbitals, suggested which charges could be stable with the Fermi level between about -0.5 and 7.0 eV on HSE06's scale below. No charge past ±4 was tried, nor past ±2 in a cell that differs from the clean one only by an O atom or an added H. r²SCAN relaxed the likeliest forms, and some that were built by rule, with the charge +2, +1 or 0. In each charge that it held, it also relaxed any new form among the lowest two that another learned potential found from those forms and 32 or more distortions. That search had two rounds, whose starts and forms are counted together, repeats included. The second had more and other distortions, and handed up to twice as many forms to r²SCAN. In the end each charge's Gaussian was moved across the layers from the defect's centre, by its fitted dipole over that charge and by 4 Å at most. The dipole was fitted again there, and that correction is the one used unless it gave a lower energy. The forms were then ranked again. HSE06 relaxed the lowest of them and further starts, with the charge +2, +1 or 0. Each charge's lowest state was then solved again, in every functional, with a free spin and a search for lower electronic states. A charge counts only if it stays at the defect. Its periodic images are removed by this study's own solution of Komsa and Pasquarello's model, with a Gaussian charge and a fitted dipole between layers of calculated permittivity, lined up at the far atoms. As a check, HSE06 relaxed each state again in a cell of twice the area, without that search. A layer's band edges are calculated apart, in the same functional on a k-mesh, and lined up by the potential at its inner atoms. They are the bulk material's, and lack a thin layer's confinement, though a monolayer's are those of the lone sheet. A crystal's have r²SCAN's shift from spin–orbit coupling, which nothing else has, and a glass's lie in the tails of its bands. No energy has vibrations or temperature.", "known_errors": "Against 10 measured levels of dangling bonds at Si and SiC under SiO₂, HSE06 was 0.58 eV off on average (28% of the gap). That failed our check, as it did no better between like cases than predicting no change. On Si its +1/0 levels were on average 0.31 eV too low (28%), and its 0/−1 levels 0.13 eV too high (12%). On SiC those of a C adatom over a second-layer C, which may not be the measured centre, were 2.01 eV too high (62%). Against 46 measured levels of main-group defects in bulk crystals, placed in the middle of such stacks' channels, HSE06 gave a value for 43, and was 0.13 eV off on average (7% of the gap). That missed our marks, but beat predicting no change between like cases. Against 24 measured levels of transition metals placed likewise, HSE06 was 0.18 eV off on average (13% of the gap). That passed our check. Against 9 measured levels in insulators, which are less surely assigned, HSE06 gave a value for 7, and was 0.54 eV off on average (8% of the insulator's calculated gap), mostly too low. That missed our marks, but beat predicting no change between like cases. Against 36 measured valence offsets at insulators, HSE06 was 0.73 eV off on average (36% of their size), mostly too low. That missed our marks, but beat predicting no change between like cases. HSE06's isotropic hyperfine couplings were a median of 22% from 9 measured ones. That missed our marks, but beat predicting no change between like cases. This stack's HSE06 barrier for holes from orthorhombic HfO₂ into amorphous SiO₂, as a mean over its interfaces, is 0.52 eV (52%) under the median of 2 laboratories' measurements. A 4×4 k-mesh moved r²SCAN's formation energies of seven defects by up to 0.03 eV (about 1%) in a stack on Si that is 12 Å wide, and a Si vacancy's by 0.18 eV (about 5%) in one of 11 Å. The search for forms had one round unless the method says two, and it can miss a lower one, above all in a glass. After one round, a harder search put some charge over 0.1 eV lower in r²SCAN in 18 of 70 random defects, by 0.55 eV on average (19% of those formation energies) and up to 1.3. After two, a third round did so in 8 of 50 others, by 0.47 eV on average (23% of those formation energies) and up to 1.0. A state with fewer than two unpaired electrons had our DFT code's light search for lower electronic states, and its standard one lowered none of 180 such states. In 139 defects, VASP's r²SCAN levels on the same structures differed by 0.02 eV on average (0.8% of the first layer's HSE06 gap).", "notes": ["The defect may have further levels in its own layer's wider gap, since a charge whose orbital lies in the bands of orthorhombic HfO₂ can't be kept on it here."], "conventions": "Edges, levels and orbitals count from each functional's own valence edge of orthorhombic HfO₂, where that layer comes nearest to the defect. A formation energy has the Fermi level there, and exchanges atoms with O₂ molecules. Atoms keep their numbers in the clean stack. The near atoms' places count from the defect's centre, with z across the layers. Each is at its periodic image nearest that, so a bond may cross the cell's edge. An IAO charge is an atom's charge in our DFT code's intrinsic atomic orbitals. A distortion includes any shift of whole layers against each other, which so small a cell can exaggerate.", "the_site_in_the_clean_stack_in_HSE06": {"atoms": [{"atom": "O235", "bonds_angstrom": ["Si 1.605", "Si 1.637"], "bond_angles_degrees": [125.3], "iao_charge": -0.92}], "distances_between_its_neighbours_angstrom": [2.88]}, "band_edges_eV": {"HSE06": {"orthorhombic HfO₂": {"valence": 0.0, "conduction": 6.03}, "amorphous SiO₂": {"valence": -0.51, "conduction": 6.96}}, "HISS": {"orthorhombic HfO₂": {"valence": 0.0, "conduction": 6.91}, "amorphous SiO₂": {"valence": -0.55, "conduction": 7.99}}, "TASK": {"orthorhombic HfO₂": {"valence": 0.0, "conduction": 5.81}, "amorphous SiO₂": {"valence": -0.5, "conduction": 7.99}}, "r²SCAN": {"orthorhombic HfO₂": {"valence": 0.0, "conduction": 4.89}, "amorphous SiO₂": {"valence": -0.44, "conduction": 5.92}}, "G₀W₀ from HSE06, in the bulk crystal, on HSE06's scale, with no like correction to the defect's levels": {"known_error": "G₀W₀'s edges aren't shown to be better than the hybrids'. It has no vertex terms or vibrations, its gap of Si is 1.41 eV, or 26% over the 1.12 measured at room temperature, and a start from r²SCAN made seven crystals' gaps 6 to 15% narrower.", "orthorhombic HfO₂": {"valence": -0.82, "conduction": 6.08}}}, "lowest held charges as the Fermi level rises through the gap of orthorhombic HfO₂": {"HSE06": ["+2", "0"], "HISS": ["+2", "0"], "TASK": ["+2", "+1", "0"], "r²SCAN": ["+2", "0"]}, "charge_transition_levels": [{"charges": "+2/+1", "eV": {"HSE06": 2.7, "HISS": 3.36, "TASK": 1.73, "r²SCAN": 1.75}, "against orthorhombic HfO₂": {"in the gap": ["HSE06", "HISS", "TASK", "r²SCAN"]}, "in_HSE06": {"both_charges_can_be_the_lowest": false, "mass_weighted_distortion_angstrom_root_u": 8.6, "note": "The two charges differ in their bonds, so the distortion and any relaxation energy include that rebonding, which may have a barrier.", "from the edges of orthorhombic HfO₂, eV": {"over_valence": 2.7, "under_conduction": 3.33}, "from the edges of amorphous SiO₂, eV": {"over_valence": 3.21, "under_conduction": 4.26}, "at the fixed atoms of charge +1": {"vertical_level_eV": 0.41}, "eV in a cell of twice the area": 2.75}}, {"charges": "+2/0", "eV": {"HSE06": 2.23, "HISS": 2.86, "TASK": 1.75, "r²SCAN": 1.4}, "against orthorhombic HfO₂": {"in the gap": ["HSE06", "HISS", "TASK", "r²SCAN"]}, "in_HSE06": {"both_charges_can_be_the_lowest": true, "mass_weighted_distortion_angstrom_root_u": 14.7, "note": "The two charges differ in their bonds, so the distortion and any relaxation energy include that rebonding, which may have a barrier.", "from the edges of orthorhombic HfO₂, eV": {"over_valence": 2.23, "under_conduction": 3.8}, "from the edges of amorphous SiO₂, eV": {"over_valence": 2.75, "under_conduction": 4.73}, "eV in a cell of twice the area": 2.25}}, {"charges": "+1/0", "eV": {"HSE06": 1.77, "HISS": 2.37, "TASK": 1.78, "r²SCAN": 1.05}, "against orthorhombic HfO₂": {"in the gap": ["HSE06", "HISS", "TASK", "r²SCAN"]}, "in_HSE06": {"both_charges_can_be_the_lowest": false, "mass_weighted_distortion_angstrom_root_u": 11.2, "note": "The two charges differ in their bonds, so the distortion and any relaxation energy include that rebonding, which may have a barrier.", "from the edges of orthorhombic HfO₂, eV": {"over_valence": 1.77, "under_conduction": 4.26}, "from the edges of amorphous SiO₂, eV": {"over_valence": 2.28, "under_conduction": 5.19}, "at the fixed atoms of charge +1": {"vertical_level_eV": 5.5, "relaxation_energy_eV": 3.73}, "eV in a cell of twice the area": 1.75}}], "U = E(q+1) + E(q−1) − 2E(q), in eV, by q": {"+1": {"HSE06": -0.93, "HISS": -0.99, "TASK": 0.05, "r²SCAN": -0.7}}, "charge_states": [{"charge": "+2", "formation_energy_eV": {"HSE06": 0.95, "HISS": 0.07, "r²SCAN": 2.81}, "in_HSE06": {"net_spin_moment_mu_B": 0, "atoms": [{"atom": "Si162", "bonds_angstrom": {"O254": 1.529, "O210": 1.598, "O209": 1.621, "O194": 1.775}, "bond_angles_degrees": [85.7, 109.4, 109.7, 110.2, 112.6, 125.6], "iao_charge": 1.86, "iao_charge_in_the_clean_stack": 1.83}, {"atom": "Si186", "bonds_angstrom": {"O256": 1.582, "O253": 1.593, "O202": 1.651, "O204": 1.78}, "bond_angles_degrees": [83.4, 103.1, 110.4, 114.6, 119.3, 119.4], "iao_charge": 1.85, "iao_charge_in_the_clean_stack": 1.82}], "distances_across_the_defect_angstrom": {"Si162–Si186": 4.62}, "new_bonds_angstrom": {"Si162–O194": 1.78, "Si186–O204": 1.78}, "largest_move_of_a_host_atom_angstrom": {"within 5 Å": 1.01, "beyond": 0.46}, "included_correction_for_periodic_images_eV": 0.53, "near_atoms_angstrom": {"O202": [-0.07, -0.24, 2.43], "Si186": [0.11, -1.78, 1.85], "O210": [-2.02, 1.49, 0.61], "O256": [1.3, -2.1, 0.86], "Si162": [-0.8, 2.48, 0.3], "O209": [0.3, 2.35, 1.48], "O254": [-0.49, 2.59, -1.19], "O244": [-0.15, -2.87, -1.05], "Si176": [1.42, -2.68, -0.73], "O253": [-1.32, -2.45, 1.6], "O229": [2.25, -1.73, -1.69], "O141": [2.5, 2.1, -0.49], "O225": [-0.8, -1.28, -2.97], "Si177": [-1.41, -2.37, -1.92], "O232": [-2.52, -2.14, -0.74], "O233": [-0.11, 1.19, -3.36], "Si169": [-0.04, 2.63, -2.7], "O204": [0.44, -2.16, 3.56], "O194": [-1.15, 4.08, 0.98]}}, "change of HSE06's formation energy in a cell of twice the area, eV": -0.05}, {"charge": "+1", "formation_energy_eV": {"HSE06": 3.65, "HISS": 3.43, "r²SCAN": 4.56}, "in_HSE06": {"net_spin_moment_mu_B": 1, "atoms": [{"atom": "Si162", "bonds_angstrom": {"O209": 1.626, "O210": 1.633, "O254": 1.633}, "bond_angles_degrees": [102.2, 104.7, 111.1], "iao_charge": 1.38, "iao_charge_in_the_clean_stack": 1.83}, {"atom": "Si186", "bonds_angstrom": {"O256": 1.583, "O253": 1.588, "O202": 1.652, "O204": 1.782}, "bond_angles_degrees": [83.4, 103.4, 109.9, 113.8, 118.6, 120.7], "iao_charge": 1.83, "iao_charge_in_the_clean_stack": 1.82}], "distances_across_the_defect_angstrom": {"Si162–Si186": 3.67}, "new_bonds_angstrom": {"Si186–O204": 1.78}, "largest_move_of_a_host_atom_angstrom": {"within 5 Å": 0.93, "beyond": 0.45}, "hirshfeld_spins": {"Si162": 0.67}, "hyperfine_couplings_MHz": [{"atom": "Si162", "isotope": "Si-29", "isotropic": -1168.0, "principal_values": [-1290.8, -1106.6, -1106.5]}, {"atom": "O210", "isotope": "O-17", "isotropic": -81.0, "principal_values": [-98.2, -72.8, -71.9]}, {"atom": "O209", "isotope": "O-17", "isotropic": -66.3, "principal_values": [-79.8, -59.9, -59.1]}, {"atom": "O254", "isotope": "O-17", "isotropic": -37.7, "principal_values": [-62.0, -25.9, -25.1]}], "localised_orbitals": [{"eV": 1.38, "spin": "up", "filling": 1.0, "share_on_the_near_atoms": 0.95, "largest_shares": {"Si162": 0.62, "O254": 0.1}}, {"eV": 4.83, "spin": "down", "filling": 0.0, "share_on_the_near_atoms": 0.93, "largest_shares": {"Si162": 0.56}}], "included_correction_for_periodic_images_eV": 0.15, "near_atoms_angstrom": {"Si162": [-0.39, 1.46, 0.17], "O210": [-1.92, 1.09, 0.6], "O202": [0.02, -0.23, 2.45], "Si186": [0.1, -1.77, 1.85], "O256": [1.29, -2.14, 0.87], "O209": [0.34, 2.36, 1.32], "O254": [-0.62, 2.48, -1.08], "O244": [-0.17, -2.85, -1.05], "Si176": [1.4, -2.69, -0.72], "O253": [-1.36, -2.32, 1.58], "O141": [2.5, 2.05, -0.49], "O229": [2.24, -1.74, -1.67], "O232": [-2.53, -2.01, -0.77], "Si177": [-1.42, -2.32, -1.92], "O225": [-0.78, -1.28, -2.98], "O233": [-0.13, 1.21, -3.33], "Si169": [-0.11, 2.61, -2.56], "O204": [0.4, -2.2, 3.55]}}, "change of HSE06's formation energy in a cell of twice the area, eV": 0.01}, {"charge": "0", "formation_energy_eV": {"HSE06": 5.42, "HISS": 5.79, "r²SCAN": 5.6}, "in_HSE06": {"net_spin_moment_mu_B": 0, "atoms": [{"atom": "Si162", "bonds_angstrom": {"O209": 1.631, "O210": 1.634, "O254": 1.634, "Si186": 2.382}, "bond_angles_degrees": [98.4, 101.0, 102.5, 104.6, 110.4, 138.4], "iao_charge": 1.34, "iao_charge_in_the_clean_stack": 1.83}, {"atom": "Si186", "bonds_angstrom": {"O256": 1.624, "O202": 1.629, "O253": 1.651, "Si162": 2.382}, "bond_angles_degrees": [90.8, 107.3, 108.4, 109.5, 111.8, 125.7], "iao_charge": 1.42, "iao_charge_in_the_clean_stack": 1.82}], "distances_across_the_defect_angstrom": {"Si162–Si186": 2.38}, "new_bonds_angstrom": {"Si162–Si186": 2.38}, "largest_move_of_a_host_atom_angstrom": {"within 5 Å": 0.35, "beyond": 0.12}, "localised_orbitals": [{"eV": 0.38, "spin": "both", "filling": 1.0, "share_on_the_near_atoms": 0.9, "largest_shares": {"Si162": 0.26, "Si186": 0.21, "O202": 0.09, "O256": 0.09}}], "included_correction_for_periodic_images_eV": 0.0, "near_atoms_angstrom": {"Si162": [-0.55, 1.26, 0.33], "Si186": [0.08, -0.89, 1.12], "O256": [1.32, -1.78, 0.56], "O254": [-0.57, 2.09, -1.08], "O210": [-2.15, 1.18, 0.66], "O253": [-1.27, -1.81, 1.36], "O202": [0.5, -0.26, 2.56], "O209": [0.18, 2.31, 1.34], "Si176": [1.41, -2.58, -0.86], "O244": [-0.15, -2.86, -1.18], "O141": [2.46, 2.09, -0.49], "O232": [-2.56, -2.0, -0.87], "Si177": [-1.44, -2.33, -1.98], "O229": [2.25, -1.68, -1.89], "O225": [-0.77, -1.29, -3.05], "Si169": [-0.1, 2.51, -2.52], "O233": [-0.09, 1.18, -3.42]}}, "change of HSE06's formation energy in a cell of twice the area, eV": -0.01}], "to_add_to_HSE06's_formation_energies_eV": {"with O from amorphous SiO₂ that is in equilibrium with the element Si": -4.29}, "agreement_of_the_functionals": {"formation_energies_of_one_sign": "3 of 3"}, "run_times": ["r²SCAN relaxation in our DFT code (261 atoms): 95 s on 16 vCPUs (AMD EPYC).", "search of the defect's forms with the learned potential PET-MAD, 2 runs (260 atoms): 212 to 285 s each on 16 vCPUs (AMD EPYC).", "r²SCAN single point with a search for lower states in our DFT code (261 atoms): 261 s on 16 vCPUs (AMD EPYC).", "r²SCAN rough single points on the proposed forms in our DFT code, 2 runs (260 atoms): 121 to 226 s each on 16 vCPUs (AMD EPYC).", "r²SCAN relaxation in our DFT code, 17 runs (260 to 261 atoms): 13 to 39 s each on one H100.", "relaxations with a learned potential, and not DFT, 6 runs (260 atoms): 7 to 18 s each on one shared H100.", "r²SCAN single point with a search for lower states in our DFT code, 3 runs (260 atoms): 17 to 18 s each on one H100.", "HSE06 relaxation in our DFT code (261 atoms): 481 s on 32 vCPUs (AMD EPYC).", "HSE06 single point with a search for lower states in our DFT code (261 atoms): 63 s on one H200.", "HSE06 relaxation in our DFT code, 6 runs (260 to 521 atoms): 21 to 134 s each on one H100.", "HSE06 single point with a search for lower states in our DFT code, 6 runs (260 atoms): 54 to 233 s each on one H100.", "HISS single point with a search for lower states in our DFT code, 3 runs (260 atoms): 66 to 77 s each on one H100.", "HISS single point with a search for lower states in our DFT code (261 atoms): 75 s on one H200.", "TASK single point with a search for lower states in our DFT code, 3 runs (260 atoms): 18 to 20 s each on one H100.", "TASK single point with a search for lower states in our DFT code (261 atoms): 414 s on 16 vCPUs (AMD EPYC).", "HSE06 relaxation in our DFT code (522 atoms): 42 s on one H200."]}